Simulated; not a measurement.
{"formula": "Ni12AlSb3", "space_group": "P4/mmm", "property": "plasma frequency and Fermi velocity", "method": {"name": "r²SCAN", "program": "The DFT code and BoltzTraP2 26.3.1", "known_error": "In our tests on 28 metals, its plasma frequencies missed the measured ones by 13% in the median and were mostly too high, most of all in the magnets Fe and FeSn, at 1.7 and 2.6 times the measured."}, "notes": ["BoltzTraP2 interpolated the bands from 112 irreducible k-points. The sums over the Fermi surface are at 300 K, without spin–orbit coupling. The plasma frequency is Drude's, unscreened. All electrons are taken to have one mean free path λ, which isn't calculated. Correlations that make electrons heavier are left out."], "values": {"plasma_frequency_eV": 2.59, "rms_fermi_velocity_1e5_m_per_s": 2.41, "resistivity_times_mean_free_path_1e-16_ohm_m2": 18.8, "lowest_plasma_frequency_eV": 1.78, "highest_plasma_frequency_eV": 2.92, "resistivity_times_mean_free_path_along_best_axis_1e-16_ohm_m2": 14.9, "resistivity_times_mean_free_path_along_worst_axis_1e-16_ohm_m2": 38.5}, "structure": {"cell": {"a": 3.661, "c": 14.506}, "sites": [["Ni", "1a", 0, 0, 0], ["Ni", "1b", 0, 0, 0.5], ["Ni", "2g", 0, 0, 0.2471], ["Ni", "4i", 0, 0.5, 0.117], ["Ni", "4i", 0, 0.5, 0.3724], ["Al", "1c", 0.5, 0.5, 0], ["Sb", "1d", 0.5, 0.5, 0.5], ["Sb", "2h", 0.5, 0.5, 0.242]], "relaxed_in": "r²SCAN", "starting_structure": "a calculated one from the Alexandria database"}, "ground_state": {"method": "r²SCAN", "program": "dft", "energy_above_hull_meV_per_atom": 24, "magnetic_order": "none"}, "notes_on_the_results": {"notes": ["The plasma frequency is 2.92 eV in the ab plane and 1.78 along c, with a root mean square of 2.59. On their own k-mesh, these sums have 0.54 states per eV and atom at the Fermi level.", "The resistivity times λ is 14.9 × 10⁻¹⁶ Ω m² in the ab plane and 38.5 along c, with a harmonic mean of 18.8."]}, "run_times": {"this_property": ["r²SCAN single point with band energies, 3 runs (16 atoms, 256 k-points): from 11 s (bands at 56 k-points) to 34 s (bands at 320 k-points) on 16 vCPUs, summing to 61 s.", "BoltzTraP2, band interpolation and Boltzmann transport, 2 runs (16 atoms, 13 bands): 4 s (56 irreducible k-points) and 5 s (112 irreducible k-points) on 4 vCPUs (AMD EPYC).", "Together these used 17 vCPU-minutes."]}}